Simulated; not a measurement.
{"formula": "Li2CeBiSe4", "space_group": "P2/m", "property": "a calculation that gave no result", "of": {"calculation": "an absorption spectrum", "settings": {"gap": "HSE06", "wavelength": 589, "thickness": 500}}, "method": {"name": "an absorption spectrum, for the crystal as relaxed in r²SCAN", "program": "dft"}, "notes": ["The remaining notes are on the crystal's structure and ground state.", "r²SCAN leaves the 4f electron of trivalent Ce at the Fermi level, which can make an insulator a metal. A partly filled 4f shell has several states in r²SCAN, and a calculation can end in one that is up to 0.1 eV per atom above the lowest.", "The ground state leaves out spin–orbit coupling, which may narrow its gap.", "Beside the open 4f shell of trivalent Ce, Eu or Yb, the gap in r²SCAN usually opens at the 4f levels, and was 4 to 8 times too narrow in our tests on five oxides.", "r²SCAN can choose the wrong magnetic order, or give one to a crystal that really has none."], "caution": "The crystal's structure or ground state is in some doubt; see the notes after the results.", "structure": {"cell": {"a": 6.993, "b": 4.169, "c": 7.262, "beta": 110.01}, "sites": [["Li", "1a", 0, 0, 0], ["Li", "1f", 0, 0.5, 0.5], ["Ce", "1e", 0.5, 0.5, 0], ["Bi", "1g", 0.5, 0, 0.5], ["Se", "2m", 0.2391, 0, 0.7425], ["Se", "2n", 0.2391, 0.5, 0.2489]], "relaxed_in": "r²SCAN", "starting_structure": "a calculated one from the Alexandria database"}, "notes_on_the_results": {"notes": ["The electrons settled in another state when the spectrum was calculated.", "The remaining notes are on the crystal's structure and ground state.", "The magnetic order is undecided, since the lowest states are too close to rank with confidence."]}, "run_times": {"this_calculation": ["r²SCAN single point with independent-particle optics, 2 runs (8 atoms, 200 k-points, spin-polarised): 68 s (1 k-point for the optics, 23 empty bands) and 3.0 min (49 empty bands, k·p interpolation between the k-points) on 16 vCPUs (AMD EPYC)."], "relaxation_and_ground_state": ["The learned potential PET-MAD, first guess at the structure, which DFT may not use (8 atoms): 13 s on 4 vCPUs (AMD EPYC).", "r²SCAN single point, 5 runs (8 atoms, spin-polarised): from 45 s (112 k-points, light settings) to 3.9 min (96 k-points, light settings) on 4 vCPUs (Intel Xeon), summing to 11 min.", "r²SCAN single point, 12 runs (spin-polarised): from 15 s (16 atoms, 56 k-points, light settings) to 98 s (32 atoms, 30 k-points, light settings) on 16 vCPUs, summing to 8.6 min.", "r²SCAN relaxation (8 atoms, 96 k-points, spin-polarised, 7 steps): 2.2 min on 16 vCPUs (Intel Xeon).", "r²SCAN single point (8 atoms, 96 k-points, light settings): 13 s on 4 vCPUs (Intel Xeon).", "r²SCAN single point with band energies, 2 runs (8 atoms, 200 k-points, spin-polarised): 53 s (bands at 210 k-points) and 55 s (bands at 33 k-points) on 16 vCPUs (Intel Xeon).", "r²SCAN single point with band energies (8 atoms, 54 k-points, bands at 13 k-points, spin-polarised): 2.7 min on 4 vCPUs (Intel Xeon).", "HSE06 single point with band energies (8 atoms, 45 k-points, bands at 9 k-points, spin-polarised): 5.8 min on 16 vCPUs (Intel Xeon).", "r²SCAN+SOC single point with band energies, 2 runs (8 atoms, 54 k-points): 2.0 min (with a search for the band edges over many further k-points) and 2.7 min (bands at 13 k-points) on 16 vCPUs.", "Together these used 7.1 vCPU-hours."]}}